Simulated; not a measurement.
{"fragment": "Mo((CH3)3CN)2(HN(CH3)2)(N(CH3)2)(NH2)", "formula": "MoC12H33N5", "face": "β-Mo₂N(001)", "about": "Part of a network of reactions for the thermal atomic layer deposition of Mo2N on itself. The slab was cut from the crystal at rev-vdW-DF2's lattice (a = 4.244, c = 7.987 Å), and is 10.3 Å thick, with its lowest 67% of atoms held and Mo and N outermost. In rev-vdW-DF2 it had the lowest surface energy of 12 endings with the film's own formula, of 8 low-index faces that aren't polar, each in its smallest cell. In rev-vdW-DF2's tests of this slab with Cl, CO and an adatom, a finer k-mesh than the energies' moved an energy of adsorption by up to 0.03 eV (1.3%), a wider cell (where the site was the same) by 0.01 eV (0.4%), and more held layers by 0.01 eV (0.6%), where the percentages are of those energies' mean size. In rev-vdW-DF2 3.5% of the bulk crystal's phonon modes are imaginary, down to 125i cm⁻¹, so it may distort, though this slab didn't. By that functional's static energies this ending would take up more N wherever the film is stable, so a lone fragment here binds to a face that would probably be partly covered. Vibrations are taken on a rigid slab, so by the reduced mass the stretch of a bond to one of its N, other than H's, can be a quarter or more too low. The film is taken to be this form of the crystal, though it may grow in another, or be amorphous.", "method": "Plane-wave PAW DFT. rev-vdW-DF2 made the structures and vibrations, from starts that learned potentials proposed, and r²SCAN+rVV10, optB88-vdW and RPBE are single points on those structures. optB88-vdW is close kin to rev-vdW-DF2, so their agreement shows little, and RPBE has no dispersion, so it binds large fragments too weakly. A star marks what is adsorbed. Each fragment is alone in its cell on a clean face, where a film that grows is crowded and rough. Energies are electronic, with no zero-point energy unless they say so. The slab is Mo108N54, with its lowest 108 atoms held, in a cell of 1.62 nm² by 30 Å, with a dipole correction. Its k-mesh is 2×2 shifted for structures and 2×2 shifted for energies, which are extrapolated from a Gaussian smearing of 0.2 eV. Each energy had a search for lower electronic states. rev-vdW-DF2's also tested for a magnet, and the other methods have spin only where it found one. Free molecules and solids were relaxed in rev-vdW-DF2 too, in cells and meshes of their own, and each method has one cutoff for them and the slab. Atoms count as bonded within 1.22 times the sum of their covalent radii plus 0.1 Å, and hollows of different stacking aren't told apart. Wavenumbers are with the slab held still, so by the reduced mass the stretch of a bond to one of its atoms is too low, by up to about half where that atom is much the lighter.", "search": "The learned potential PET-MAD relaxed 112 starts, which were made by docking it at random sites. It then tried 96 changes to the lowest. Another learned potential relaxed 144 more starts. DFT relaxed 3 of the proposed structures.", "known_errors": ["Against 9 binding energies of H, O and small molecules on Ru, Rh and Ir, derived from measurements, the mean absolute error was 0.33 eV (29% of the mean size) in rev-vdW-DF2, 0.49 (43%) in r²SCAN+rVV10, 0.33 (29%) in optB88-vdW and 0.29 (25%) in RPBE. In rev-vdW-DF2, all of them were too strong. RPBE's error is mostly that of NH₃ and two alkanes, which it binds too weakly or not at all. In rev-vdW-DF2, 7 differences between them of over 0.2 eV (0.61 on average) were 25% off, and 100% had the right sign. So rev-vdW-DF2 missed our pass mark (0.2 eV and 25%, with differences under 50% off and 85% right in sign). Trends between faces are barely tested. No measured case had a halogen, a precursor or a large ligand, or was on Mo or a compound.", "In all 26 whole reactions that were checked against tabulated enthalpies (of metal halides, carbonyls and RuO₄), all four methods put the way from the gaseous precursor to the film too far uphill, by a mean 1.6 to 1.9 eV a molecule (47% to 57% of the mean size). Their spread doesn't show this error, and how it's shared among the steps is unknown.", "A random 75 early fragments were searched again, about three times as hard and from another seed. In rev-vdW-DF2 that found a state over 0.1 eV lower (3% of a mean formation energy) in 6 of them, by at most 0.8 eV. The larger ones among them had had about 50 to 65 starts on PET-MAD, where later ones have 112."], "first_starts_that_became_something_else_on_PET-MAD": {"Mo((CH3)3CN)2(N(CH3)2)(NH2)* + HN(CH3)2*": 48, "Mo((CH3)3CN)2(NH2)* + HN(CH3)2* + N(CH3)2*": 8, "Mo((CH3)3CN)2(N(CH3)2)* + HN(CH3)2* + NH2*": 8, "Mo((CH3)3CN)2(HN(CH3)2)(N(CH3)2)* + NH2*": 5, "others": 3}, "formation_energy_eV": {"reaction": "Mo(solid) + 12 CH4(g) + 5 NH3(g) → Mo((CH3)3CN)2(HN(CH3)2)(N(CH3)2)(NH2)* + 15 H2(g)", "rev-vdW-DF2": 4.75, "r²SCAN+rVV10": 5.35, "optB88-vdW": 4.23, "RPBE": 12.18, "range": "7.95 eV, 120% of their mean size (1.12 eV without RPBE)", "signs": "agree"}, "in_rev-vdW-DF2": {"bonded": "Mo to 4 Mo; N to 1 Mo (×4)", "bonds_to_the_slab_Å": {"Mo1–Mo(s)": [2.79, 2.79, 2.89, 2.99], "N15–Mo(s)": [2.06], "N29–Mo(s)": [2.04], "N44–Mo(s)": [2.21], "N49–Mo(s)": [2.13]}, "own_bonds_Å": {"C2–C6": 1.54, "C6–C7": 1.54, "C6–C11": 1.56, "Mo1–N15": 2.04, "C6–N15": 1.49, "C16–C20": 1.54, "C20–C21": 1.54, "C20–C25": 1.53, "Mo1–N29": 1.99, "C20–N29": 1.47, "Mo1–N34": 2.57, "C30–N34": 1.47, "N34–C36": 1.47, "Mo1–N44": 2.23, "C40–N44": 1.47, "N44–C45": 1.47, "Mo1–N49": 2.14}, "bader_charge_e": -1.28, "bader_charges_e": {"Mo1": 1.46, "C2": 0.03, "C6": 0.36, "C7": -0.06, "C11": -0.0, "N15": -1.14, "C16": 0.02, "C20": 0.38, "C21": -0.02, "C25": 0.03, "N29": -1.12, "C30": 0.32, "N34": -0.99, "C36": 0.32, "C40": 0.3, "N44": -1.07, "C45": 0.3, "N49": -1.14}, "work_function_eV": {"clean": 4.16, "with_it": 2.79}, "d_band_centre_of_the_bonded_atoms_when_clean_eV": -0.31, "largest_move_of_a_slab_atom_Å": 0.22, "wavenumbers_cm-1": "49 62 68 77 81 86 104 120 132 140 160 166 180 184 191 199 210 211 218 222 230 238 254 259 270 279 288 290 298 301 305 315 328 330 337 357 378 380 391 401 421 430 436 437 496 511 515 518 527 533 565 583 616 733 761 772 779 846 857 860 879 889 897 908 918 923 952 961 982 985 992 999 1002 1007 1043 1046 1095 1107 1115 1119 1140 1164 1166 1171 1179 1182 1184 1227 1277 1280 1291 1305 1338 1349 1350 1362 1367 1385 1388 1394 1398 1406 1411 1412 1413 1422 1422 1424 1427 1433 1434 1441 1443 1450 1453 1454 1464 1469 1475 1482 2636 2727 2729 2732 2793 2843 2871 2875 2881 2895 2906 2946 2950 2950 2952 2960 2981 2986 2997 3002 3009 3011 3023 3032 3038 3055 3056 3088 3105 3113 3345 3393 3437", "structure_Å": "Mo1 0.00 0.00 1.85; C2 1.42 -3.83 2.90; H3 1.79 -4.13 1.89; H4 2.13 -3.09 3.29; H5 1.46 -4.74 3.53; C6 -0.01 -3.26 2.83; C7 -0.94 -4.33 2.23; H8 -1.99 -3.99 2.18; H9 -0.93 -5.26 2.82; H10 -0.53 -4.57 1.22; C11 -0.49 -3.12 4.30; H12 0.27 -2.70 4.97; H13 -1.42 -2.54 4.38; H14 -0.70 -4.13 4.69; N15 -0.01 -2.03 1.98; C16 1.58 3.77 2.71; H17 1.77 4.49 3.52; H18 2.38 3.02 2.71; H19 1.65 4.37 1.77; C20 0.18 3.14 2.84; C21 -0.87 4.23 2.53; H22 -0.71 5.12 3.17; H23 -0.72 4.58 1.48; H24 -1.90 3.89 2.68; C25 -0.03 2.78 4.31; H26 0.76 2.11 4.65; H27 0.00 3.69 4.93; H28 -1.00 2.30 4.45; N29 0.05 1.99 1.93; C30 -0.74 -0.09 5.41; H31 -0.57 0.83 5.97; H32 -0.73 -0.93 6.14; H33 -1.73 -0.04 4.94; N34 0.30 -0.26 4.39; H35 0.17 -1.19 3.99; C36 1.63 -0.28 5.03; H37 1.86 0.71 5.45; H38 2.40 -0.54 4.31; H39 1.66 -1.01 5.87; C40 -2.95 -1.16 2.51; H41 -3.04 -1.11 3.61; H42 -2.44 -2.08 2.23; H43 -3.99 -1.17 2.11; N44 -2.22 0.00 1.98; C45 -2.91 1.19 2.51; H46 -2.40 2.09 2.20; H47 -3.97 1.21 2.14; H48 -2.98 1.16 3.61; N49 2.14 -0.04 1.90; H50 2.62 0.77 2.31; H51 2.59 -0.90 2.24; Mo(s) 2.15 -0.02 -0.23; Mo(s) -2.02 -0.01 -0.22; Mo(s) 0.09 1.99 -0.11; Mo(s) 0.08 -2.02 -0.08"}, "doubts": ["Some of these results are doubtful; see the notes after them."], "notes_on_the_results": {"doubts": ["In DFT 2 of its 3 starts didn't stay whole, and the lowest of those became Mo((CH3)3CN)2(N(CH3)2)(NH2)* + HN(CH3)2*, so this minimum may be a high and short-lived one, whose energy is no guide to how strongly the face binds it."]}, "run_times": ["a search for a fragment's poses with the learned potential PET-MAD (213 atoms): 4,952 s on 16 vCPUs (Intel Xeon).", "relaxations with a learned potential, and not DFT (213 atoms): 62 s on one shared H100.", "rev-vdW-DF2 relaxation of a slab, 4 runs (162 to 213 atoms): 446 to 3,050 s each on 16 vCPUs (AMD EPYC, Intel Xeon).", "rev-vdW-DF2 single point on a slab, with a search for lower electronic states, 3 runs (162 to 213 atoms): 199 to 1,337 s each on 16 vCPUs (AMD EPYC, Intel Xeon).", "r²SCAN+rVV10 single point on a slab, with a search for lower electronic states, 2 runs (162 to 213 atoms): 351 to 519 s each on 16 vCPUs (AMD EPYC, Intel Xeon).", "optB88-vdW single point on a slab, with a search for lower electronic states, 2 runs (162 to 213 atoms): 112 to 121 s each on 16 vCPUs (AMD EPYC).", "RPBE single point on a slab, with a search for lower electronic states, 2 runs (162 to 213 atoms): 92 to 101 s each on 16 vCPUs (Intel Xeon).", "rev-vdW-DF2 force constants of an adsorbate by finite differences in the DFT code, 9 runs (213 atoms): 1,853 to 6,162 s each on 16 vCPUs (AMD EPYC, Intel Xeon)."]}